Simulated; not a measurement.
{"formula": "C8H9BrOS", "space_group": "P-1", "property": "band gap under pressure", "method": {"name": "r²SCAN+rVV10, from cells of slightly less and more volume with the shape and atoms relaxed, at 0 K", "program": "dft", "known_error": "In our tests of r²SCAN on nine mostly stiff crystals without moments, the gap's dE/d ln V was on average 1.0 eV from the measured one and its dE/dP 7 meV per GPa, though a soft crystal's error per GPa can be many times that."}, "notes": ["Its molecules, chains or layers are only weakly bound to one another, so the modulus, and any slope per GPa, is rough.", "The remaining notes are on the crystal's structure and ground state.", "In a crystal of molecules, the gap in r²SCAN+rVV10 was typically 35 to 45% narrower than by G₀W₀ in our tests."], "structure": {"cell": {"a": 6.374, "b": 7.519, "c": 8.589, "alpha": 82.34, "beta": 89.38, "gamma": 81.07}, "sites": [["C", "2i", 0.0061, 0.2754, 0.1578], ["C", "2i", 0.0447, 0.2544, 0.4644], ["C", "2i", 0.1046, 0.1756, 0.0538], ["C", "2i", 0.137, 0.2216, 0.3077], ["C", "2i", 0.2962, 0.0625, 0.1391], ["C", "2i", 0.3526, 0.2975, 0.2848], ["C", "2i", 0.4593, 0.1943, 0.1548], ["C", "2i", 0.4664, 0.255, 0.4426], ["H", "2i", -0.0438, 0.1478, 0.5141], ["H", "2i", 0.0619, 0.616, 0.548], ["H", "2i", 0.0736, 0.1846, 0.9292], ["H", "2i", 0.1254, 0.6141, 0.8606], ["H", "2i", 0.3607, 0.9335, 0.1004], ["H", "2i", 0.3864, 0.8818, 0.8055], ["H", "2i", 0.425, 0.6502, 0.5414], ["H", "2i", 0.4786, 0.2826, 0.0462], ["H", "2i", 0.443, 0.8817, 0.5468], ["O", "2i", 0.2212, 0.0341, 0.2984], ["S", "2i", 0.2653, 0.2661, 0.5961], ["Br", "2i", 0.2963, 0.5648, 0.2246]], "relaxed_in": "r²SCAN+rVV10", "starting_structure": "a measured one from the Crystallography Open Database"}, "values": {"gap_slope_with_pressure_meV_per_GPa": -146, "gap_slope_with_log_volume_eV": 1.68, "least_direct_gap_slope_with_log_volume_eV": 1.96, "hydrostatic_bulk_modulus_GPa": 11.6}, "ground_state": {"method": "r²SCAN+rVV10", "program": "dft", "energy_above_hull_meV_per_atom": 235, "band_gap_eV": 3.27, "magnetic_order": "none"}, "notes_on_the_results": {"notes": ["With 2% less and more volume (steps of 0.02 in ln V), and the shape and atoms relaxed, the pressure changes by +0.25 and −0.21 GPa, which is a bulk modulus of 11.6 GPa. Each 1% of volume changes a by 0.50%, b by 0.58% and c by 0.00%, and the angles too.", "The r²SCAN+rVV10 gap changes by −32 meV when squeezed and by +35 meV when stretched, so dE/d ln V is 1.68 eV and dE/dP is −145.5 meV per GPa.", "The least direct gap changes by −37 meV when squeezed and by +42 meV when stretched, so its dE/d ln V is 1.96 eV and its dE/dP is −169.5 meV per GPa.", "The remaining notes are on the crystal's structure and ground state.", "Its volume ends 7% smaller than in the measured structure from which it began. The calculation leaves out thermal and zero-point expansion."]}, "run_times": {"this_property": ["r²SCAN+rVV10 relaxation in a fixed cell, 11 runs (40 atoms, 96 k-points): from 20 s (1 step) to 84 s (8 steps) on 16 vCPUs, summing to 8.4 min.", "r²SCAN+rVV10 single point with band energies, 3 runs (40 atoms, 24 k-points, bands at 78 k-points): 10 to 26 s each on 16 vCPUs, summing to 56 s.", "Together these used 2.5 vCPU-hours."]}}